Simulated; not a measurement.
{"formula": "Ba3In2SnBi6", "space_group": "P-3m1", "property": "Bader charges", "method": {"name": "r²SCAN+rVV10, with Bader's analysis of the density", "program": "our DFT code", "known_error": "In our tests on over 100 crystals, our DFT code's and VASP's mean charges of an element differed by 0.01 e in the median, and by about 0.3 e at most, in perchlorates, where our DFT code's match a calculation with all the electrons."}, "notes": ["A Bader charge is not an oxidation state: in a salt it's usually smaller, and in an alloy it also counts how the atoms share the space.", "Our own script averages the atoms' charges, and gives any maximum of the density on a bond between two like atoms of a non-metal or metalloid to those atoms.", "Electrons between the atoms, as in an electride, count as an atom's unless the density has a maximum there.", "The values leave out spin–orbit coupling."], "values": {"mean_charges_e": {"Ba": 1.27, "In": 0.01, "Sn": 0.11, "Bi": -0.66}, "mean_basin_volumes_Å3": {"Ba": 30.3, "In": 39.2, "Sn": 28.1, "Bi": 40.2}}, "structure": {"cell": {"a": 7.123, "c": 9.98}, "sites": [["Ba", "1a", 0, 0, 0], ["Ba", "2d", "1/3", "2/3", 0.3866], ["In", "2d", "1/3", "2/3", 0.9854], ["Sn", "1b", 0, 0, 0.5], ["Bi", "6i", 0.1802, 0.8198, 0.7198]], "relaxed_in": "r²SCAN+rVV10", "starting_structure": "a calculated one from the Alexandria database"}, "ground_state": {"method": "r²SCAN+rVV10", "program": "our DFT code", "energy_above_hull_meV_per_atom": 118, "magnetic_order": "none"}, "notes_on_the_results": {"notes": ["The remaining notes are on the crystal's structure and ground state.", "Spin–orbit coupling takes the ground state's density of states at the Fermi level from 0.42 to 0.50 per eV per atom."]}, "run_times": {"this_property": ["Our DFT code, r²SCAN+rVV10 single point with Bader charges (12 atoms, 240 k-points): 12 s on 16 vCPUs (AMD EPYC)."]}}